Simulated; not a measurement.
{"formula": "Ba4PuS6", "space_group": "R-3c", "property": "band gap", "method": {"name": "HSE06, without phonons or spin–orbit coupling", "program": "dft", "known_error": "We have no test on such magnets, and in our tests on four magnetic dioxides of actinides HSE06 missed the measured gap by 0.3 eV on average."}, "notes": ["Spin–orbit coupling, which is left out, splits a partly filled f shell, and may change this gap markedly.", "Coordinates of k are in the reciprocal axes of the conventional cell.", "The remaining notes are on the crystal's structure and ground state.", "A partly filled 5f shell has several states in r²SCAN, and a calculation can end in one that is up to 0.1 eV per atom above the lowest, with another gap and another ranking of the magnetic orders.", "r²SCAN puts the filled 5f levels of plutonium too high and the empty ones too low, so the real gap may be much wider than r²SCAN's.", "r²SCAN+rVV10 can choose the wrong magnetic order, or give one to a crystal that really has none."], "caution": "The crystal's structure or ground state is in some doubt; see the notes after the results.", "structure": {"cell": {"a": 12.158, "c": 15.184}, "sites": [["Ba", "6a", 0, 0, 0.25], ["Ba", "18e", 0.3716, 0, 0.25], ["Pu", "6b", 0, 0, 0], ["S", "36f", 0.0267, 0.1914, 0.396]], "relaxed_in": "r²SCAN+rVV10", "starting_structure": "a guess, made by putting other elements into another crystal's structure, and relaxing or resizing it with learned potentials"}, "values": {"band_gap_eV": 2.24, "gap_type": "indirect, but nearly direct", "valence_top_at": "zone-boundary point k = (0, 0, 1.5)", "conduction_bottom_at": "zone-boundary point k = (0, 0.5, 1)", "least_direct_gap_eV": 2.26, "least_direct_gap_at": "zone-boundary point k = (0, 0, 1.5)", "band_gap_with_spin_orbit_eV": null}, "ground_state": {"method": "r²SCAN+rVV10", "program": "dft", "energy_above_hull_meV_per_atom": 0, "band_gap_eV": 1.03, "band_gap_with_spin_orbit_eV": 1.1, "magnetic_order": "antiferromagnetic"}, "notes_on_the_results": {"notes": ["HSE06 with spin–orbit coupling isn't set up here for magnets. The change that the coupling makes in r²SCAN+rVV10 would leave a gap of 2.32 eV, but what it does to this partly filled shell there needn't hold in HSE06.", "The remaining notes are on the crystal's structure and ground state.", "The ground state's moments on plutonium are the spins alone, without the orbital moments that spin–orbit coupling brings. The real moments on plutonium, and their order, may be quite different, or they may vanish.", "The spins lie 7.5 Å or more apart and hardly couple, so they would be paramagnetic at all but the lowest temperatures."]}, "run_times": {"this_property": ["HSE06 single point with band energies, 2 runs (22 atoms, 3×3×3 k-mesh, bands at 3 k-points, spin-polarised): 21 to 88 min each on 32 vCPUs (Intel Xeon).", "PBEsol+U single point, 2 runs (22 atoms, 4 k-points, spin-polarised): 29 to 40 s each on 4 vCPUs (Intel Xeon).", "PBEsol+U search for the lowest filling of the orbitals (22 atoms, 4 k-points, spin-polarised, light settings): 5.2 min on 4 vCPUs (Intel Xeon).", "Together these used 59 vCPU-hours."]}}